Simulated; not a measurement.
{"film": "amorphous InGaZnO₄ of low density (5.24 g/cm³)", "defect": "one added F", "method": "Plane-wave PAW DFT in our DFT code, at the one k-point (¼, ¼, ¼) and at the film's own fixed lattice. r²SCAN found the structures, with the middle of a smooth cutoff at 330 eV in the searches and then at 540 eV. HSE06, DD-PBE0 and HISS are single points at those structures, at 510 eV. DD-PBE0 has 1/ε∞ = 0.307 of exact exchange, by the film's calculated ε∞, and HISS is a double range-separated hybrid. An even number of electrons was relaxed without spin, and then tested for a lower magnetic state in r²SCAN, but not in the hybrids. \"HSE06, relaxed\" is no single point, but has each structure converged again in HSE06. At each charge DFT relaxed starting structures about the site. Where a first round of those gave a form of the wanted sort, with an even number of electrons, a learned potential proposed more. The lowest form of that sort was taken, which needn't be the lowest in the cell. Where hops were searched, it then settled, step by step, into any lower minimum that it reaches with its charge kept, either over less than 0.2 eV or, if that minimum is no hop away, by a way no higher than its lowest hop. The film wasn't annealed about it. Only the ion F⁻ was searched, between the film's atoms or in the place of an O that it pushes out. The first starts lay within about 3.5 Å of the chosen O, and were followed wherever they relaxed to. A formation energy has the Fermi level at the same method's conduction edge, counts F from ½F₂ at rest, and has Kumagai and Oba's correction for a charge's images. A site that has no such form, as one that traps nothing, has no value. Two sites that lead to one form count once. Each quantity is over the sites that have it in all the methods shown, if there are at least four, and a method that lacks over a fifth of its sites isn't shown. Any groups are by the metals about the defect's anion, or for a level or a filling about the O that was taken out.", "film's_making": "The film is modelled by 8 cubic, periodic and stoichiometric cells of 168 atoms, with no surface and no hydrogen of their own. A learned potential cooled each from a melt, at 10 K/ps from 1,900 to 700 K, in a swollen box that it then released, which left it less dense, with wider voids. r²SCAN relaxed the cells to zero pressure, though a cube keeps a shear stress of about 1 GPa, and aged them: it put a vacancy (neutral, and +2) or a proton at each O, or a hydride beside each metal atom, relaxed, undid that and relaxed again, and kept any form that was over 0.04 eV lower with no O–O or metal–metal bond. A wider search can still find lower ones. A sputtered or ALD film isn't made so, and its structure may differ.", "known_errors": {"levels": "At 30 sites of ten such defects in three compositions, r²SCAN's search was repeated with up to twice the starts and other random shakes. Of their 55 forms, 51 kept their energy within 0.05 eV. The other four differed by 0.3 to 0.5 eV (20 to 35% of r²SCAN's mean gap), two each way, so a search can miss a lower form. In cells four times as large, relaxed again in r²SCAN at the lower cutoff and with no new search, 55 formation energies moved by 0.13 eV, and 39 levels by 0.12 (root mean squares; both about 9% of that gap). Those of charged added O, of two holes and of two trapped electrons moved by up to 0.5. At the same structures, 16 r²SCAN levels differed in VASP by 0.04 eV, and 47 formation energies by 0.08 (root mean squares; 3 and 6% of that gap)."}, "lab_check": {"levels": "No energy or level of this defect in an amorphous film was compared with a measurement, so those and their trends with composition are unchecked. In crystals, the enthalpies of making ZnF₂ and GaF₃ from their metals' oxides and F₂, with O₂ given off, were compared with measured ones, at 298 K and with r²SCAN's harmonic modes. HSE06's were 2.5% off (0.05 eV for each F; a root mean square), within our bar of 0.2 eV, r²SCAN's and DD-PBE0's 3%, and HISS's 6%. HSE06's gap of amorphous InGaZnO₄ is 21% under measured ones, and DD-PBE0's and HISS's are 8 to 9% over."}, "density_g/cm³": 5.24, "sites": "16 in 8 cells, each an O that was chosen at random, apart from its cell's others", "of_which_are_in_a_lower_form_of_their_cell,_to_which_the_defect_led,_and_needn't_be_typical": 1, "of_which_had_their_hops_searched,_and_so_could_settle_lower": 16, "mean_gap_eV": {"r²SCAN": 1.39, "HSE06": 2.53, "DD-PBE0": 3.78, "HISS": 3.41, "HSE06, relaxed": 2.58}, "the formation energy at charge −1, in eV": {"sites": 14, "mean": {"r²SCAN": -3.32, "HSE06": -3.3, "DD-PBE0": -3.87, "HISS": -3.87, "HSE06, relaxed": -3.33}, "standard_deviation": {"r²SCAN": 0.25, "HSE06": 0.28, "DD-PBE0": 0.29, "HISS": 0.29, "HSE06, relaxed": 0.28}, "least": {"r²SCAN": -3.66, "HSE06": -3.69, "DD-PBE0": -4.29, "HISS": -4.34, "HSE06, relaxed": -3.7}, "most": {"r²SCAN": -2.71, "HSE06": -2.7, "DD-PBE0": -3.32, "HISS": -3.36, "HSE06, relaxed": -2.74}, "HSE06's_mean_by_the_metals": {"In2Ga": "-2.91 at 3 sites", "InZn": "-3.39 at 3 sites", "Zn2": "-3.50 at 3 sites"}}}